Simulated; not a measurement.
{"formula": "Mn2AlB2", "space_group": "Cmmm", "property": "barrier to an atom's migration", "of": {"atom": "B", "mechanism": "vacancy", "path": "the easiest"}, "method": {"name": "r²SCAN in a supercell, on paths from nudged elastic bands in the learned potential PET-OMat", "program": "The DFT code, with UPET 0.3.1 and ASE 3.30 for the paths", "known_error": "For vacancies in eight pure metals in our tests, plain r²SCAN missed measured barriers by 0.12 eV on average."}, "notes": ["The barrier is the least energy, above the lowest form of one isolated vacancy, at which the hops that were found join into an endless path. The energy to make the vacancy, its binding to other defects, and zero-point motion are left out.", "The supercell has 60 atoms and repeats every 8.9 Å, with the crystal's lattice held. The vacancy is neutral, since the crystal is a metal.", "The potential's own figures come from structures that the learned potential PET-OMat relaxed and DFT didn't. The potential was trained on PBE.", "The search follows a limited number of forms and hops, and can miss a lower path.", "Fixed settings of the search for hops, unless a run says otherwise: BFGS relaxes the defect's forms to 0.015 eV/Å or for 150 steps, whichever comes first. Each hop is first relaxed halfway along, in up to 5 of the roomiest ways past the atoms in between. Only hops that may bear on a barrier, and a few more, get a band, by one of those ways. Another way gets one only if its middle lies below that band's top, so a lower way can be missed. A band starts with 5 to 9 images between its ends, and has springs of 1 eV/Å² and the improved tangent. FIRE moves it to 0.3 eV/Å or for 25 steps, and then, with its top image climbing and looser limits for the others, to 0.04 eV/Å or for 80 steps. A band that passes a resting place is split there. A top image that hasn't settled is then moved on its own, by BFGS. A hop is given up if its ends relax to other places, if over 0.12 eV/Å is left on its top image, or if an atom jumps over 2.2 Å between images. In a larger cell BFGS relaxes each form and saddle to 0.01 eV/Å or for 110 steps, with a saddle kept from moving along its unstable mode, or along its band if none is found. It counts as lost there if its fastest atom's distance to one of its 4 nearest neighbours changes by over 0.3 Å. Any band still running 120 minutes into the search is stopped, and so is any relaxation at 180 minutes.", "Fixed settings of the denser bands in PET-OMat: up to 12 hops that still have no saddle, and may decide the easiest path or the barrier that was asked for, get such bands from two starts, and keep the lower. Those have 7 to 35 images between their ends, whatever number the run has set, and springs of 5 eV/Å². FIRE moves them whole for up to 250 steps, and only then do their top images climb, by BFGS. They are given up 220 minutes into the search, and in this potential the search's other two limits on time are 180 minutes longer than usual.", "Fixed settings of DFT's correction of a hop: it takes up to 10 quasi-Newton steps, which start from the potential's force constants and move no atom over 0.2 Å. They end once the next is predicted to change the energy by under 0.02 eV, or 0.06 after the last that is allowed, and that change is added. A saddle whose first forces reach 0.15 eV/Å (rms) is also tested by a step off it, if any step is left.", "The remaining notes are on the crystal's structure and ground state.", "r²SCAN can give a metal moments that are too large, or that the real one lacks, and can choose the wrong order."], "caution": "Some of these results are doubtful; see the notes after them.", "values": {"barrier_eV": 0.79, "path_crosses_the_crystal": "along a", "hops_calculated_in_DFT": [{"between": "two B sites", "length_Å": 1.75, "direction": "in the ab plane", "saddle_above_the_lowest_form_eV": 0.79}], "neighbours_of_the_moving_atom": {"at_the_limiting_saddle": "4 Mn at 2.05 Å and 2 B at 2.20 Å", "nearest_other_atom_there": "Al at 2.84 Å", "nearest_Mn_there_had_they_not_moved": "2.01 Å", "nearest_Mn_when_it_is_on_its_lattice_site": "6 at 2.20 Å"}, "by_the_learned_potential_alone": {"barrier_without_size_correction_eV": 0.49, "energies_along_the_limiting_hop_without_size_correction_eV": [0.0, 0.14, 0.38, 0.49, 0.38, 0.14, 0.0], "limiting_hop_bows_by_Å": 0.0}}, "structure": {"cell": {"a": 2.965, "b": 11.079, "c": 2.921}, "sites": [["Mn", "4i", 0, 0.1442, 0], ["Al", "2c", 0.5, 0, 0.5], ["B", "4j", 0, 0.2924, 0.5]], "relaxed_in": "r²SCAN", "starting_structure": "a measured one from the Crystallography Open Database"}, "ground_state": {"method": "r²SCAN", "program": "dft", "energy_above_hull_meV_per_atom": 0, "magnetic_order": "antiferromagnetic"}, "notes_on_the_results": {"notes": ["The barrier isn't corrected for the strain between the defect and its periodic copies, which is often worth 0.1 eV. The potential's correction, from a cell of 240 atoms (14.2 Å), wasn't applied, since the potential misses r²SCAN's energy for a form or saddle here by over 0.2 eV. The potential's own barrier is about the same in both cells, at 0.49 and 0.46 eV.", "The supercell's net moment is 0.0 μB with the vacancy at rest, and 0.0 at the saddle. Each was started from one pattern of spins, and other states of the spins or orbitals, which weren't searched, could shift the barrier.", "On the potential's vacancy and saddle, r²SCAN found forces of 0.20 eV/Å (rms). Relaxing them in r²SCAN moved atoms by up to 0.14 Å. That took 2 steps for the vacancy and 1 step for the saddle.", "Of 8 candidate hops, the potential has a finished band for 7. With no correction for the cell's size, it has the limiting hop's top at 0.49 eV. The lowest hops that this calculation left to the potential are one of 2.92 Å along c, with its top at 2.33 eV; one of 5.45 Å in the bc plane, at 3.31 eV; one of 3.41 Å, at 3.33 eV. Those with no finished band include one of 6.20 Å, whose roughly relaxed middle lies at 2.73 eV.", "Joining hops into one network in all three directions takes 3.96 eV with a size correction, by a calculation that rests partly on structures which only the potential relaxed. The search tries no hop longer than 6.3 Å, and the 3.96 eV hop is nearly that long, so it may have missed a lower path.", "To the potential this lattice is stretched, with a mean tension of 10.6 GPa, which can shift its own values. PET-OMat takes no spins as input, and learned mostly from parallel ones.", "In the supercell the potential has 0.49 eV for the saddle that limits its own easiest path, and on the same structures, with no atom moved, a second potential, MACE-MPA-0, has 0.59 eV."]}, "run_times": {"this_property": ["The learned potential PET-OMat, relaxations and nudged elastic bands for a vacancy's hops, then single points of the smaller cell in MACE-MPA-0 (59 atoms, at least 7 paths, minima and saddles relaxed again with 239 atoms): 33 min on 16 vCPUs (AMD EPYC).", "The learned potential PET-OMat, finite-difference Hessian to precondition DFT's steps, 2 runs (59 atoms): 30 to 35 s each on 4 vCPUs (AMD EPYC).", "r²SCAN single point, 2 runs (59 atoms, 96 k-points, spin-polarised): 2.2 to 2.6 min each on 16 vCPUs (AMD EPYC).", "r²SCAN single point, 4 runs (59 atoms, 96 k-points, spin-polarised): 91 s to 2.8 min each on 16 vCPUs (AMD EPYC), summing to 8.0 min.", "Together these used 12 vCPU-hours."]}}